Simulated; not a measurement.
{"formula": "Y4FeBi", "space_group": "C2/c", "property": "magnetic ground state among collinear orders", "method": {"name": "r²SCAN", "program": "dft", "known_error": "On metals of V to Ni other than oxides and halides in our tests, it told rightly whether a magnet has a net moment or is an antiferromagnet in 82 of 96, made strong magnets' net moments 14% too large on average, and gave moments to 13 of 22 that have no magnetic order. Its competing phases and elements may have used any of our builds. Put on one zero, their energies agreed within 0.13 meV per atom in nine of ten, but about one magnetic run in fifty ended in another state."}, "notes": ["The moments are spins alone, and a site's is that within a sphere whose radius is about 0.4 of its atom's shortest bond.", "A label such as Y1 counts that element's sites, in the structure's order.", "The values with spin–orbit coupling rest on a further run, with no atom moved and the spins started along c. All the others leave it out.", "r²SCAN puts the magnetic metals Cr, Fe and Co too low in energy beside many of their compounds, so one that has been made can seem unstable, most of all where that element is among its competing phases.", "Plain r²SCAN's moments in the antiferromagnetic metals that we tested were about right where the measured ones are large, but 1 to 2 μB too high where those are about 2 μB or less. Plain r²SCAN also gives moments, small or large, to many metals that have no magnetic order."], "caution": "Some of these results are doubtful; see the notes after them.", "values": {"magnetic_order": "antiferromagnetic", "kind_of_order_is_decided_in_this_method": true, "net_moment_μB_per_formula_unit": 0.0, "site_moments_μB": {"Y1": [0.29, -0.29], "Y2": [0.28, -0.28], "Fe": [2.54, -2.54]}, "with_spin_orbit": {"sizes_of_spin_moments_μB": {"Y": 0.28, "Fe": 2.54}}, "without_it_on_the_same_k_points": {"sizes_of_spin_moments_μB": {"Y": 0.28, "Fe": 2.54}}, "list_of_orders": [{"order": "the ground state's order (spins opposed in none of the Fe–Fe pairs at 3.06 Å and all at 8.00 Å)", "energy_meV_per_magnetic_atom": -6.5}, {"order": "parallel spins on Fe", "energy_meV_per_magnetic_atom": 0}, {"order": "spins opposed in none of the Fe–Fe pairs at 3.06 Å and half at 8.00 Å", "energy_meV_per_magnetic_atom": 36}, {"order": "spins opposed in half of the Fe–Fe pairs at 3.06 Å and half at 8.00 Å", "energy_meV_per_magnetic_atom": 106}, {"order": "spins opposed in all of the Fe–Fe pairs at 3.06 Å and half at 8.00 Å", "energy_meV_per_magnetic_atom": 149}]}, "structure": {"cell": {"a": 8.998, "b": 13.543, "c": 6.126, "beta": 114.5}, "sites": [["Y", "8f", 0.1092, 0.1722, 0.0697], ["Y", "8f", 0.222, 0.4276, 0.341], ["Fe", "4e", 0, 0.9995, 0.25], ["Bi", "4e", 0, 0.6254, 0.25]], "relaxed_in": "r²SCAN", "starting_structure": "a calculated one from the Alexandria database"}, "ground_state": {"method": "r²SCAN", "program": "dft", "energy_above_hull_meV_per_atom": 91}, "notes_on_the_results": {"notes": ["By their coarse meshes of k-points, the list's energies can be several meV off.", "Spins are parallel out to 6.13 Å, and opposed in all of the Fe–Fe pairs at 7.99 Å and in all at 8.01 Å. The spins form alternating (010) layers, 6.8 Å apart.", "This is the lowest state found from 11 collinear starts. The list's distances and energies, per Fe, are from rougher runs with fewer k-points, on the structure relaxed from parallel spins. With the two compared states relaxed and with the full k-points, this state lies 11.6 meV per Fe below the state whose large Fe spins are parallel. The list leaves out further states, from +124 up."]}}